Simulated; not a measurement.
{"formula": "BaPd(SO4)2", "space_group": "C2/m", "property": "point defect", "of": {"defect": "Ba on Pd's site"}, "method": {"name": "r²SCAN supercell at one k-point, searched from several starting structures in PBEsol, corrected for its size, and set against HSE06's band edges", "program": "VASP 6.6.1, with our DFT code for the band edges and the permittivity, and pydefect 0.10.1 for the correction"}, "notes": ["Charges from +2 to −2 were calculated, in a supercell of 48 atoms whose images lie 9.6 Å apart. There, at one mean-value k-point, away from Γ, VASP relaxed twelve defect structures with PBEsol, and then, with r²SCAN, the best at each charge that the defect held. A relaxation stops, often at its first step in the second functional, once it is predicted to gain under 4 meV more in the first or 8 meV in the second, and that gain is counted. One that runs out of steps may have up to 50 meV left. The size correction (after Kumagai and Oba) uses a static permittivity of 4.9 to 8.3 by axis.", "An electron that might trap itself beside it wasn't sought. Only the nearest neighbours are listed, so longer bonds may be left out.", "The remaining notes are on the crystal's structure and ground state.", "In our tests on compounds of Rh, Ir, Pd, Pt or Au with oxygen or a halogen, the gap in r²SCAN was typically 30 to 50% narrower than HSE06's, which may itself be too wide."], "caution": "Some of these results are doubtful; see the notes after them.", "values": {"stable_charges": null, "transition_levels": null, "formation_energy_with_fermi_level_at_valence_band_top_eV": null, "formation_energy_with_fermi_level_in_mid_gap_eV": null}, "structure": {"cell": {"a": 10.408, "b": 5.069, "c": 8.14, "beta": 118.7}, "sites": [["Ba", "2a", 0, 0, 0], ["Pd", "2c", 0, 0, 0.5], ["S", "4i", 0.406, 0, 0.232], ["O", "4i", 0.285, 0, 0.2724], ["O", "4i", 0.3637, 0, 0.0317], ["O", "8j", 0.0027, 0.2606, 0.314]], "relaxed_in": "r²SCAN", "starting_structure": "a calculated one from the Alexandria database"}, "ground_state": {"method": "r²SCAN", "program": "our DFT code", "energy_above_hull_meV_per_atom": 25, "magnetic_order": "none"}, "notes_on_the_results": {"notes": ["The band edges are HSE06's, by our DFT code, 3.3 eV apart. Aligned by the mean electrostatic potential, HSE06's valence-band top lies 1.08 eV below r²SCAN's, and its conduction-band bottom 0.68 eV above r²SCAN's, whose gap is 1.57 eV with the supercell's settings. Unless it is said below, a deep level stays put while those edges move, so its depth changes by that edge's shift.", "The defect's levels aren't settled, since at a charge of −2 a run didn't finish or didn't settle.", "The study goes on without counting those runs of the defect, so none of the numbers below is settled. That leaves no calculated state at a charge of −2, though one there may be stable. It may lie far lower, so any formation energy below may be far too high, and any charge beyond those that were calculated is a guess. As the Fermi level rises through the gap, the defect's charge goes from +1 to 0, then −1. (+1/0) lies 1.09 eV above the valence-band top and 2.23 eV below the conduction-band bottom: its hole traps itself on a single Pd (one with 4 O neighbours). That comes from the closed shell's own orbital, counted from the band edge, which avoids the self-interaction that spreads such a carrier. This level moves with that edge, so HSE06's shift is no part of its depth. This study doesn't try the perfect crystal, which may trap a hole as deeply by itself. (0/−1) lies 2.46 eV above the valence-band top and 0.86 eV below the conduction-band bottom. But one of the defect's orbitals is on the border between those that move with their band edge and those that don't, which leaves its acceptor level (between 2.46 and 3.14 eV above the valence-band top) unsettled.", "At a charge of 0, it has 9 O at 2.63 to 3.01 Å, where Pd had 4 O at 2.02 Å, and lies 1.8 Å off the site. At a charge of −1, with one unpaired electron and 83% of the atoms' spin on two Pd, it has 10 O at 2.65 to 3.06 Å, where Pd had 4 O at 2.02 Å, and lies 1.8 Å off the site. At a charge of +1 the defect has the trapped hole. 76% of its orbital is on one Pd. The Pd's 4 bonds to O, of 2.02 Å, shorten by 0.05 Å.", "Formation energy, not settled: 0.84 eV with the Fermi level in mid-gap (−0.26 eV at the valence-band top and −0.02 eV at the conduction-band bottom), under the conditions of growth that favour the defect most, with chemical potentials, counted from the elements at 0 K, of −8.37 eV for Ba and −0.07 eV for Pd, in equilibrium with solid BaSO₄ from the Materials Project and solid PdSO₄ from OQMD. Where the energy is below zero, the defect would form until it had moved the Fermi level. These energies put the crystal 25 meV per atom above its competing phases of other formulas, which is within the functional's error, so it is taken as level with them, which narrows the chemical potentials' range or fixes them.", "At a charge of +1 the defect can capture an electron from the conduction-band bottom, which frees 2.23 eV. Its luminescence isn't settled, since its levels aren't, so these numbers are only for information. The atoms then move, by 2.2 amu^½ Å in mass-weighted distance, and give 0.78 eV to phonons, so the emission peaks at 1.45 eV. Of that relaxation, 0.45 eV is the correction for the cell's size, mostly for the ions' polarisation beyond it. The motion and its forces are only those within the cell. By the forces that set off that motion, the phonons' mean energy is 101 meV, and so the Huang–Rhys factor is 7.7. That makes the band 0.66 eV wide at half its height in the cold, and 0.67 eV at 300 K. The two states' parabolas cross 0.68 eV up, which is the classical barrier to capture without light. Any error in HSE06's gap passes into these energies.", "At a charge of −2 at least one starting structure didn't settle, or rearranged the whole cell, and is left out. This method has missed carriers that trap themselves on low-spin Co in its oxides, so it may miss one on Pd here, and a level near a band edge may in truth be deeper."], "on_the_method": {"known_error": "This sort of defect wasn't checked systematically, but donors' levels deeper than 0.1 eV were 0.4 eV from measured ones on average, and anion vacancies' 0.6 eV; formation energies were 0.5 eV off for Schottky and Frenkel pairs, nearly all in halides, and a like calculation of neutral oxygen vacancies was 0.8 eV off."}}, "run_times": {"this_property": ["Our DFT code, r²SCAN single point (12 atoms, 60 k-points): 12 s on 4 vCPUs (Intel Xeon).", "Our DFT code, HSE06 single point with band energies (12 atoms, 60 k-points, bands at 2 k-points): 52 s on 16 vCPUs (Intel Xeon).", "Our DFT code, r²SCAN single point with band energies (12 atoms, 100 k-points, bands at 4 k-points): 12 s on 4 vCPUs (Intel Xeon).", "Our DFT code, r²SCAN DFPT Γ-point phonons, permittivity and Born charges with their ground state (12 atoms, 100 k-points, further k-points of its own for the field's response): 56 s on 16 vCPUs (Intel Xeon).", "pydefect, finite-size charge corrections, 16 runs: 2 to 4 s each on 4 vCPUs (AMD EPYC), summing to 41 s.", "Its runs, timed or not, include those on the perfect crystal, and any on an element, but not those behind its hull of competing phases."]}}